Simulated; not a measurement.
{"formula": "KGdCoO3", "space_group": "Cmcm", "property": "Bader charges", "method": {"name": "r²SCAN+U (U = 2.3 eV on Co), with Bader's analysis of the density", "program": "our DFT code", "known_error": "In our tests on over 100 crystals, our DFT code's and VASP's mean charges of an element differed by 0.01 e in the median, and by about 0.3 e at most, in perchlorates, where our DFT code's match a calculation with all the electrons."}, "notes": ["A Bader charge is not an oxidation state: in a salt it's usually smaller, and in an alloy it also counts how the atoms share the space.", "Our own script averages the atoms' charges, and gives any maximum of the density on a bond between two like atoms of a non-metal or metalloid to those atoms.", "The remaining notes are on the crystal's structure and ground state.", "In our tests on oxides, the gap in r²SCAN with a U missed measured ones by 0.5 eV on average, and was about as often too wide as too narrow.", "r²SCAN+U can choose the wrong magnetic order, or give one to a crystal that really has none."], "caution": "The crystal's structure or ground state is in some doubt; see the notes after the results.", "structure": {"cell": {"a": 3.555, "b": 12.005, "c": 9.363}, "sites": [["K", "4c", 0, 0.2686, 0.25], ["Gd", "4a", 0, 0, 0], ["Co", "4c", 0, 0.5407, 0.25], ["O", "4c", 0, 0.9548, 0.25], ["O", "8f", 0, 0.3888, 0.5669]], "relaxed_in": "r²SCAN+U (U = 2.3 eV on Co)", "starting_structure": "a calculated one from the Open Quantum Materials Database"}, "values": {"mean_charges_e": {"K": 0.85, "Gd": 2.08, "Co": 1.16, "O": -1.36}, "mean_basin_volumes_Å3": {"K": 20.9, "Gd": 15.1, "Co": 11.1, "O": 17.6}}, "ground_state": {"method": "r²SCAN+U", "program": "our DFT code", "energy_above_hull_meV_per_atom": 111, "magnetic_order": "ferrimagnetic", "kind_of_order_is_decided_in_this_method": false}, "notes_on_the_results": {"notes": ["The remaining notes are on the crystal's structure and ground state.", "The magnetic order is undecided, since the lowest states are too close to rank with confidence."]}, "run_times": {"this_property": ["Our DFT code, r²SCAN+U single point with Bader charges (12 atoms, 192 k-points, spin-polarised): 2.4 min on 4 vCPUs (Intel Xeon)."]}}